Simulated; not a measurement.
{"formula": "LaRhBr", "space_group": "R-3m", "property": "plasma frequency and Fermi velocity", "method": {"name": "r²SCAN+rVV10", "program": "The DFT code and BoltzTraP2 26.3.1", "known_error": "In our tests on 28 metals, its plasma frequencies missed the measured ones by 13% in the median and were mostly too high, most of all in the magnets Fe and FeSn, at 1.7 and 2.6 times the measured."}, "notes": ["BoltzTraP2 interpolated the bands from 362 irreducible k-points. The sums over the Fermi surface are at 300 K, without spin–orbit coupling. The plasma frequency is Drude's, unscreened. All electrons are taken to have one mean free path λ, which isn't calculated. Correlations that make electrons heavier are left out."], "caution": "Some of these results are doubtful; see the notes after them.", "structure": {"cell": {"a": 4.335, "c": 31.447}, "sites": [["La", "6c", 0, 0, 0.0601], ["Rh", "6c", 0, 0, 0.335], ["Br", "6c", 0, 0, 0.2141]], "relaxed_in": "r²SCAN+rVV10", "starting_structure": "a calculated one from the Alexandria database"}, "values": {"plasma_frequency_eV": 0.26, "rms_fermi_velocity_1e5_m_per_s": 1.7, "resistivity_times_mean_free_path_1e-16_ohm_m2": null, "lowest_plasma_frequency_eV": 0.22, "highest_plasma_frequency_eV": 0.27, "resistivity_times_mean_free_path_along_best_axis_1e-16_ohm_m2": null, "resistivity_times_mean_free_path_along_worst_axis_1e-16_ohm_m2": null}, "ground_state": {"method": "r²SCAN+rVV10", "program": "dft", "energy_above_hull_meV_per_atom": 32, "magnetic_order": "none"}, "notes_on_the_results": {"notes": ["The plasma frequency is 0.27 eV in the ab plane and 0.22 along c, with a root mean square of 0.26. On their own k-mesh, these sums have 0.024 states per eV and atom at the Fermi level.", "The resistivity times λ is 1300 × 10⁻¹⁶ Ω m² in the ab plane and 2700 along c, with a harmonic mean of 1500. A product of over 999 isn't given as a value, since it is only rough, and the k-mesh's noise can make it far too low.", "In this method it has few carriers, whose number rests on a slight overlap of the bands, so these figures are only rough.", "The remaining notes are on the crystal's structure and ground state.", "The ground state's bands, in r²SCAN+rVV10, touch or overlap only slightly, and that functional can close a real gap."]}, "run_times": {"this_property": ["r²SCAN+rVV10 single point with band energies (6 atoms, 144 k-points, bands at 60 k-points): 13 s on 4 vCPUs (Intel Xeon).", "r²SCAN+rVV10 single point with band energies, 4 runs (6 atoms, 144 k-points): from 8 s (bands at 144 k-points) to 13 s (bands at 320 k-points) on 16 vCPUs (Intel Xeon), summing to 38 s.", "BoltzTraP2, band interpolation and Boltzmann transport, 3 runs (6 atoms, 3 bands): from 2 s (144 irreducible k-points) to 3 s (362 irreducible k-points) on 4 vCPUs (AMD EPYC), summing to 8 s.", "Together these used 12 vCPU-minutes."]}}